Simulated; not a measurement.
{"formula": "Pb2O3", "space_group": "R-3", "property": "Seebeck coefficient against doping and temperature", "of": {"carriers": "electrons"}, "method": {"name": "Boltzmann equation at a constant relaxation time, on HSE06's bands with spin–orbit coupling, as our own script fitted them to its levels and r²SCAN's", "program": "The DFT code and BoltzTraP2 26.3.1", "known_error": "In our only tests with gaps over 1 eV in r²SCAN, on three oxides and TiCoSb, whose gaps reach 2.2 eV, it fell short of all 14 measured coefficients, typically by a third."}, "notes": ["BoltzTraP2 interpolated the bands from 352 k-points that symmetry leaves distinct, and misses further points near the edges by about 1 meV.", "Each mass is that of one parabolic band with as many electrons and the same conductivity or Seebeck coefficient.", "The values without an axis are for grains of all orientations side by side.", "While one sign of carrier conducts, the coefficient depends on how the relaxation time changes with energy, and not on its length. The second set of values has scattering in proportion to the density of states, which in doped crystals missed measurements by more, nearly always falling short, and sometimes had the wrong sign.", "The highest power factor is sought among the dopings of 10¹⁷ to 10²¹ per cm³ that give the coefficient the carriers' own sign, and leave the Fermi level within 0.5 eV of the gap.", "Doping only moves the Fermi level in the static crystal's bands, which is crude at 10²¹ per cm³. Phonon drag and polarons are left out, and whether the crystal can be so doped or so heated isn't calculated.", "The remaining notes are on the crystal's structure and ground state.", "The gap in r²SCAN is typically 20 to 30% too narrow, by our tests."], "caution": "The crystal's structure or ground state is in some doubt; see the notes after the results.", "structure": {"cell": {"a": 5.693, "c": 19.052}, "sites": [["Pb", "6c", 0, 0, 0.1173], ["Pb", "6c", 0, 0, 0.3356], ["O", "18f", 0.0042, 0.3578, 0.938]], "relaxed_in": "r²SCAN", "starting_structure": "a calculated one from the Open Quantum Materials Database"}, "values": {"net_doping_per_cm3": [1e+18, 1e+19, 1e+20, 1e+21], "seebeck_coefficient_microvolt_per_K": {"300 K": [-537, -340, -154, -37], "600 K": [-620, -423, -229, -74], "900 K": [-671, -473, -278, -109]}, "seebeck_coefficient_with_scattering_by_density_of_states_microvolt_per_K": {"300 K": [-497, -301, -124, -19], "600 K": [-580, -383, -192, -35], "900 K": [-625, -427, -231, -53]}, "seebeck_coefficient_by_axis_microvolt_per_K": {"a": {"300 K": [-545, -348, -162, -41], "600 K": [-632, -434, -240, -83], "900 K": [-684, -486, -291, -122]}, "c": {"300 K": [-533, -336, -150, -34], "600 K": [-614, -416, -222, -68], "900 K": [-662, -464, -269, -99]}}, "conductivity_over_relaxation_time_1e18_per_ohm_m_s": {"300 K": [0.025, 0.25, 2.5, 24], "600 K": [0.025, 0.25, 2.5, 24], "900 K": [0.024, 0.24, 2.4, 22]}, "conductivity_over_relaxation_time_by_axis_1e18_per_ohm_m_s": {"a": {"300 K": [0.013, 0.13, 1.4, 16], "600 K": [0.014, 0.14, 1.5, 15], "900 K": [0.015, 0.15, 1.5, 15]}, "c": {"300 K": [0.049, 0.49, 4.9, 42], "600 K": [0.047, 0.47, 4.6, 40], "900 K": [0.044, 0.44, 4.3, 37]}}, "fermi_level_above_the_conduction_band_bottom_eV": {"300 K": [-0.1, -0.04, 0.04, 0.27], "600 K": [-0.25, -0.13, 0.01, 0.25], "900 K": [-0.42, -0.24, -0.05, 0.23]}, "conductivity_mass_in_electron_masses": {"300 K": [1.1, 1.1, 1.1, 1.2], "600 K": [1.1, 1.1, 1.1, 1.2], "900 K": [1.2, 1.2, 1.2, 1.3]}, "seebeck_mass_in_electron_masses": {"300 K": [1.4, 1.4, 1.4, 1.2], "600 K": [1.3, 1.3, 1.3, 1.3], "900 K": [1.3, 1.3, 1.3, 1.3]}, "highest_power_factor_over_relaxation_time_1e10_W_per_m_K2_s": {"300 K": 6.1, "600 K": 16, "900 K": 27}, "doping_at_that_power_factor_per_cm3": {"300 K": 1e+20, "600 K": 3e+20, "900 K": 6e+20}, "seebeck_coefficient_at_that_power_factor_microvolt_per_K": {"300 K": -138, "600 K": -144, "900 K": -142}, "gap_of_these_bands_eV": 2.58}, "ground_state": {"method": "r²SCAN", "program": "dft", "energy_above_hull_meV_per_atom": 30, "magnetic_order": "none"}, "notes_on_the_results": {"notes": ["The bands are r²SCAN's, corrected by a fit to HSE06's own levels at 42 k-points. Near the edges the fit misses a point that is left out of it by about 3 meV, on average.", "The bands have a gap of 2.58 eV, against a gap of 1.99 eV in r²SCAN with spin–orbit coupling.", "Within 0.3 eV of their bottom, the conduction bands have minima at the zone-boundary point k = (0, 0, 1.5) (one valley). Here k is in the reciprocal axes of the conventional cell. Valleys with a barrier of under 15 meV between them count as one.", "The remaining notes are on the crystal's structure and ground state.", "Another structure of this formula, one from the Materials Project in space group P2_1/c, lies 21 meV per atom below the crystal."]}, "run_times": {"this_property": ["r²SCAN+SOC single point with band energies, 7 runs (10 atoms, 4×4×4 k-mesh): from 5 s (bands at 5 k-points) to 19 s (bands at 113 k-points) on 16 vCPUs (AMD EPYC), summing to 92 s.", "Gaussian-process model of a hybrid's correction to the bands, 3 runs: 1 s each on 4 vCPUs (AMD EPYC), summing to 3 s.", "HSE06+SOC single point with band energies, 2 runs (10 atoms, 25 k-points, light settings): 55 s (bands at 21 k-points) and 80 s (bands at 16 k-points) on 16 vCPUs (AMD EPYC).", "BoltzTraP2, band interpolation and Boltzmann transport (10 atoms, 5 bands, 352 irreducible k-points): 4 s on 4 vCPUs (AMD EPYC).", "BoltzTraP2, band interpolation and search for valleys (10 atoms, 5 bands, 352 irreducible k-points): 2 s on 4 vCPUs (AMD EPYC).", "Together these used 61 vCPU-minutes."]}}